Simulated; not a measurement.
{"formula": "Y2CoIn", "space_group": "P4/mmm", "property": "electric field gradients and quadrupole couplings", "method": {"name": "r²SCAN", "program": "dft", "known_error": "In our tests on 74 crystals, none a known magnet or with a U, 83 quadrupole couplings lay typically 10% from the measured ones, but small ones can be far off, and in four salts with nearly degenerate d orbitals Fe's Mössbauer splittings were mostly 1.6 to 3 times too large."}, "notes": ["The gradients are for atoms at rest. Vzz is the tensor's principal value of largest size. A coupling is the size of eQVzz/h, for the isotope's tabulated quadrupole moment Q (Stone, IAEA, INDC(NDS)-0833, 2021).", "Spin–orbit coupling is left out, which can move the gradients at and beside In. In our tests it moved some heavy elements' by next to nothing, and Bi's in Bi₂Se₃ by over half.", "The gradients are those of the magnetic state, whose order, uneven filling of the orbitals or slight distortion can give a site a gradient or an asymmetry that the structure's symmetry forbids. Where it makes a site's atoms differ, the largest is given. An NQR line leaves out the hyperfine field of that order, which would split it.", "The remaining notes are on the crystal's structure and ground state.", "r²SCAN puts the magnetic metals Cr, Fe and Co too low in energy beside many of their compounds, so one that has been made can seem unstable, most of all where that element is among its competing phases.", "r²SCAN can give a metal moments that are too large, or that the real one lacks, and can choose the wrong order."], "caution": "Some of these results are doubtful; see the notes after them.", "structure": {"cell": {"a": 3.518, "c": 7.503}, "sites": [["Y", "2g", 0, 0, 0.2182], ["Co", "1c", 0.5, 0.5, 0], ["In", "1d", 0.5, 0.5, 0.5]], "relaxed_in": "r²SCAN", "starting_structure": "a calculated one from the Alexandria database"}, "values": {"sites": {"Y": {"Vzz_1e21_V_per_m2": 1.02, "asymmetry": 0.0}, "Co": {"Vzz_1e21_V_per_m2": 2.95, "asymmetry": 0.0, "isotope": "59Co", "quadrupole_coupling_size_MHz": 30.0, "highest_NQR_line_MHz": 6.43}, "In": {"Vzz_1e21_V_per_m2": -8.6, "asymmetry": 0.0, "Vzz_axis": "along c", "isotope": "115In", "quadrupole_coupling_size_MHz": 161, "highest_NQR_line_MHz": 26.8}}}, "ground_state": {"method": "r²SCAN", "program": "dft", "energy_above_hull_meV_per_atom": 25, "magnetic_order": "ferromagnetic"}, "notes_on_the_results": {"notes": ["By Löwdin's projections, In's p orbital along the axis of Vzz holds 0.95 electrons, and the two across it 0.76 each on average. These counts move charge from anions to cations, so they compare only between sites with like neighbours, and to about 0.03 electron. In our tests an imbalance of under 0.2 electron followed the gradient poorly.", "At Y and Co, a coarser mesh of k-points may change the gradient by up to a quarter, or by 0.04 × 10²¹ V/m² where it is small."]}, "run_times": {"this_property": ["r²SCAN single point with electric field gradients, 2 runs (4 atoms, spin-polarised): 34 s (4,332 k-points) and 75 s (10,580 k-points) on 16 vCPUs (AMD EPYC).", "r²SCAN single point (4 atoms, 2,352 k-points, spin-polarised): 74 s on 4 vCPUs (AMD EPYC).", "Together these used 34 vCPU-minutes."]}}